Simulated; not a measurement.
{"compound": "Sn3(Me)6S3", "formula": "C6H18S3Sn3", "g_per_mol": 542.5, "ligands_with_charges_guessed_from_their_bond_lengths": {"Me": "[CH3-], bound by 1 C", "S": "[S-2], bound by 1 S to 2 metal atoms"}, "crystal": "The start is a measured structure (Singh et al., 2009, Zeitschrift fuer Naturforschung, Teil B. Anorganische Chemie, Organische Chemie (42,1987-) 64 116; COD 7221513). As it's used here, it's in P4_32_12 and is made of molecules, with 4 C6H18S3Sn3 in a primitive cell.", "method": "Plane-wave PAW DFT in VASP 6.6.1, at 520 eV, without spin–orbit coupling. rev-vdW-DF2 relaxed the crystal, with its cell and in its starting symmetry unless a mode at Γ proved clearly unstable, and the free molecule. r²SCAN-D4, r²SCAN+rVV10 and, in all but the dearest crystals, PBE0-D4 are single points on those structures. The compound is taken to stay this crystal and to evaporate whole: melting, other crystal forms, the loss of a ligand and decomposition weren't calculated, so a value doesn't show that it can be sublimed. Each molecule is in a cube that keeps it over 9 Å from its images, with a dipole correction. The crystal's k-mesh is 2×2×1 for its energies, in a primitive cell of 9.5×9.5×16.8 Å, and repeats over at least 10.5 Å for its relaxation. PBE0's exact exchange is cut off at 7 Å in both phases. No other size of molecule was tried in the vapour. Every method shares rev-vdW-DF2's harmonic vibrations. The crystal has no thermal expansion or disorder, which overstates the entropy of sublimation and the pressure. The gas is ideal, with one conformer and any mirror image. Above its melting point the real pressure is the liquid's, which is lower. The vibrations come from finite differences, of 0.007 Å in the gas and 0.007 Å in the crystal, in a cell of 240 atoms at one k-point, with Phonopy and no dipole–dipole correction. Imaginary modes count as real, and none as under 8 cm⁻¹. By our own approximation, each group that can turn has a weak further spring, so that its entropy tends to a free rotor's and doesn't grow without limit.", "known_errors": ["In a check against measurements, rev-vdW-DF2 met our marks for enthalpies and temperatures, but missed our mark for changes between like compounds. They're mostly halides, carbonyls, cyclopentadienyls and β-diketonates, with no amide or alkoxide. Some vibrations, single points and gases' shapes were redone after its first scores.", "On 69 measured crystals the enthalpy's mean error was 13% in rev-vdW-DF2, 13% in r²SCAN-D4, 19% in r²SCAN+rVV10 and 11% in PBE0-D4, with biases of +8%, +3%, +17% and +3%. Part of that is the measurements', as two of one compound differ by 13% on average, in the 39 that have several. In rev-vdW-DF2 the change between 92 like pairs was off by 14 kJ/mol (81% of its mean size), with the right sign in 40 of the 53 changes of 10 kJ/mol or more.", "On 29, the kelvins at which a measured pressure is reached were off by 8%, 12%, 8% and 12%, in that order of methods, and the pressures by a mean 1.0, 1.6, 1.0 and 1.7 powers of ten. For the 16 metal-organics, hypothetical packings included, log10 of the calculated pressure over the measured one averaged +1.2, +1.9, +0.1 and +2.4, and 9 M(acac)3's entropies of sublimation were 12 to 20% too high, which r²SCAN+rVV10's high enthalpies offset.", "Hypothetical packings were off by 24% in 25 enthalpies and 15% in 6 temperatures, in rev-vdW-DF2. The worst temperature, ZrBr4's, was off by -44%.", "A second DFT program, our DFT code, repeated 44 early crystals' static energies on the same structures. It differed by a mean 1.5% in r²SCAN+rVV10, but was always lower in rev-vdW-DF2: by 4 to 7% for compounds with carbon, and by up to 18% for halides.", "In small crystals, 680 eV (six tested) or finer grids (five) moved the static energies by 0.6% at most. Another 3 Å on the least vacuum and the mesh's least repeat (eleven) moved them by up to 0.3%, or 2% in SbI3. A larger cell for the vibrations moved six crystals' entropies by up to 1.6%, and their lowest optical modes by up to 7%, but in 39 whose first cell had forces of over 0.04 eV/Å it moved the entropy by up to 6%, and in 17 of those a low mode by 10 to 58%. ", "For a random 30 early molecules of over 35 atoms, a longer search of the gas's shapes, from another seed, gained at most 0.6 kJ/mol (0.3% of the static energy). "], "spin": {"net_unpaired_electrons": "0", "about": "No other spin of the crystal's own molecule was calculated. The monomer's spin was chosen separately."}, "sublimation": [{"change": "Sn3(Me)6S3, crystal → Sn3(Me)6S3, gas", "static_energy_kJ_per_mol": {"rev-vdW-DF2": 118.9, "r²SCAN-D4": 108.5, "r²SCAN+rVV10": 122.7, "PBE0-D4": 120.9, "range": "14.2 kJ/mol, 12% of their mean size"}, "enthalpy_at_298_K_kJ_per_mol": {"rev-vdW-DF2": 113.7, "r²SCAN-D4": 103.2, "r²SCAN+rVV10": 117.4, "PBE0-D4": 115.7, "range": "14.2 kJ/mol, 13% of their mean size"}, "entropy_at_298_K_and_1_bar_J_per_mol_K": 239, "zero_point_change_kJ_per_mol": -4.4}, {"change": "1/3 Sn3(Me)6S3, crystal → SnC2H6S (the monomer), gas", "static_energy_kJ_per_mol": {"rev-vdW-DF2": 206.2, "r²SCAN-D4": 216.7, "r²SCAN+rVV10": 224.3, "PBE0-D4": 226.9, "range": "20.7 kJ/mol, 9% of their mean size"}, "enthalpy_at_298_K_kJ_per_mol": {"rev-vdW-DF2": 199.5, "r²SCAN-D4": 210.0, "r²SCAN+rVV10": 217.7, "PBE0-D4": 220.3, "range": "20.8 kJ/mol, 10% of their mean size"}, "entropy_at_298_K_and_1_bar_J_per_mol_K": 200, "zero_point_change_kJ_per_mol": -5.6}], "vapour_pressure_over_the_crystal": {"°C": [25, 75, 125, 175], "log10_Pa": {"r²SCAN-D4": [-0.6, 2.0, 3.9, 5.4], "r²SCAN+rVV10": [-3.1, -0.1, 2.1, 3.7], "PBE0-D4": [-2.8, 0.1, 2.3, 3.9]}, "K_at_which_it_is_133_Pa_(1_Torr)": {"rev-vdW-DF2": 387, "r²SCAN-D4": 351, "r²SCAN+rVV10": 400, "PBE0-D4": 394, "range": "49 K, 13% of their mean size"}, "share_of_the_molecules_there": {"Sn3(Me)6S3": {"rev-vdW-DF2": 1.0, "r²SCAN-D4": 1.0, "r²SCAN+rVV10": 1.0, "PBE0-D4": 1.0}, "SnC2H6S (the monomer)": {"rev-vdW-DF2": 2.2e-14, "r²SCAN-D4": 1.1e-18, "r²SCAN+rVV10": 6.8e-16, "PBE0-D4": 1.2e-16}}}, "parts_of_the_first_static_energy_kJ_per_mol": {"parting_the_rigid_molecules_in_rev-vdW-DF2": 145.0, "their_relaxing_in_the_gas_in_rev-vdW-DF2": -26.1, "the_D4_term_of_r²SCAN-D4": 70.3, "the_D4_term_of_PBE0-D4": 134.7}, "in_rev-vdW-DF2": {"mean_bonds_Å": {"measured": {"Sn–S": 2.418, "Sn–C": 2.128}, "relaxed_crystal": {"Sn–S": 2.463, "Sn–C": 2.162}, "gas": {"Sn–S": 2.438, "Sn–C": 2.159}}, "crystal": {"density_g_per_cm3": 2.38, "short_contacts_between_molecules_Å": {"S···H": 2.75, "H···H": 2.16, "S···C": 3.45, "Sn···S": 3.39}, "lowest_optical_modes_at_Γ_cm-1": "12 17 19 23 23 27 28 32 32 36 41 41", "space_group": "P4_32_12", "hall_symbol": "P 4nw 2abw", "cell_Å_and_degrees": [9.488, 9.488, 16.818, 90.0, 90.0, 90.0], "fractional_sites": "Sn 0.9372 0.9372 0.0000; Sn 0.1204 0.2449 0.1042; S 0.9026 0.1864 0.0285; S 0.2956 0.2956 0.0000; C 0.8899 0.8080 0.1026; C 0.1612 0.0559 0.1720; C 0.0662 0.4441 0.1587; H 0.8080 0.7309 0.0868; H 0.9857 0.7525 0.1218; H 0.8520 0.8759 0.1510; H 0.0590 0.0176 0.1936; H 0.2318 0.0799 0.2218; H 0.2089 0.9791 0.1313; H 0.1329 0.5267 0.1326; H 0.0847 0.4364 0.2231; H 0.9543 0.4662 0.1476"}, "gas": {"Sn3(Me)6S3": {"search": "The learned potential OrbMol-v2 relaxed 16 shaken starts, with any groups turned, and no other isomer tried. DFT relaxed the shape that it has in the crystal's start, and the potential's lowest. They ended within 0.3 kJ/mol.", "ligand_atoms_at_bonding_distance": "Sn has 2 C and 2 S (×3)", "dipole_D": 1.5, "symmetry_within_0.3_Å": {"symmetry_number": 2, "is_chiral": true}, "lowest_modes_cm-1": "44 49 61 69 72 72 73 76 82 95 96 96", "structure_Å": "Sn 0.913 -0.647 1.911; Sn -1.820 -0.937 -0.702; Sn 0.929 1.569 -1.165; S 0.103 -2.157 0.179; S 0.579 1.673 1.249; S -1.087 0.771 -2.276; C -0.224 -0.880 3.733; C 3.015 -1.099 2.112; C -2.960 -0.023 0.891; C -2.914 -2.380 -1.873; C 2.594 0.283 -1.657; C 1.166 3.620 -1.789; H 0.190 -0.221 4.507; H -1.269 -0.609 3.539; H -0.167 -1.926 4.063; H 3.133 -2.136 2.453; H 3.501 -0.975 1.137; H 3.464 -0.413 2.842; H -3.230 -0.787 1.633; H -3.870 0.415 0.459; H -2.351 0.765 1.350; H -3.723 -1.868 -2.411; H -3.334 -3.147 -1.210; H -2.230 -2.844 -2.593; H 3.484 0.606 -1.100; H 2.782 0.357 -2.737; H 2.328 -0.749 -1.397; H 1.194 3.662 -2.886; H 2.099 4.023 -1.376; H 0.314 4.203 -1.420"}, "SnC2H6S (the monomer)": {"search": "The learned potential OrbMol-v2 relaxed 24 shaken starts, with its groups turned and its ligands swung about the metal. DFT relaxed the shape that it has in the crystal's start, and the potential's lowest. The first ended lower, by 0.6 kJ/mol.", "net_unpaired_electrons": 0, "ligand_atoms_at_bonding_distance": "Sn has 2 C and 1 S", "dipole_D": 4.84, "symmetry_within_0.3_Å": {"symmetry_number": 2}, "lowest_modes_cm-1": "41 51 104 116 123 437 492 493 666 699 710 778", "structure_Å": "Sn 0.074 -0.130 -0.109; S -0.824 1.439 1.206; C 0.310 -2.211 0.446; C 0.827 0.226 -2.110; H 1.376 -2.476 0.405; H -0.079 -2.357 1.460; H -0.242 -2.838 -0.267; H 0.274 -0.405 -2.819; H 0.693 1.284 -2.358; H 1.891 -0.042 -2.146"}}}, "run_times": ["r²SCAN single point on a molecule, to choose its spin, in VASP, 2 runs (10 to 30 atoms): 43 to 46 s each on 16 vCPUs (AMD EPYC).", "rev-vdW-DF2 relaxation of a crystal and its cell in VASP (120 atoms): 1,344 s on 16 vCPUs (AMD EPYC).", "rev-vdW-DF2 force constants of a crystal by finite differences in VASP, 5 runs (240 atoms): 2,171 to 4,234 s each on 32 vCPUs (AMD EPYC, Intel Xeon).", "phonons and free energies from the force constants, in Phonopy (120 atoms): 4 s on 4 vCPUs (Intel Xeon).", "single points on a crystal, up to r²SCAN+rVV10, in VASP (120 atoms): 398 s on 16 vCPUs (AMD EPYC).", "single points on a crystal, up to PBE0, in VASP (120 atoms): 1,933 s on 16 vCPUs (AMD EPYC).", "rev-vdW-DF2 single point on a molecule in its crystal's shape, in VASP (30 atoms): 123 s on 16 vCPUs (AMD EPYC).", "a search of a molecule's shapes, with the learned potential OrbMol-v2, 2 runs (10 to 30 atoms): 18 to 21 s each on 8 vCPUs (Intel Xeon).", "rev-vdW-DF2 relaxation of a molecule in VASP, 4 runs (10 to 30 atoms): 235 to 521 s each on 16 vCPUs (AMD EPYC, Intel Xeon).", "rev-vdW-DF2 force constants of a molecule by finite differences in VASP, 3 runs (10 to 30 atoms): 1,124 to 3,479 s each on 16 vCPUs (AMD EPYC).", "single points on a molecule, up to r²SCAN+rVV10, in VASP, 2 runs (10 to 30 atoms): 146 to 418 s each on 16 vCPUs (AMD EPYC).", "single points on a molecule, up to PBE0, in VASP, 2 runs (10 to 30 atoms): 86 to 170 s each on 16 vCPUs (AMD EPYC)."]}